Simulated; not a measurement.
{"formula": "NbOCl3", "space_group": "P-42_1m", "property": "relaxed structure and formation energy", "method": {"name": "r²SCAN+rVV10", "program": "dft", "known_error": "On crystals of molecules or chains in our tests, it missed measured formation enthalpies by 0.07 eV per atom and volumes by 3% on average. Its competing phases and elements may have used one too. Put on one zero, their energies agreed within 0.13 meV per atom in nine of ten, but about one magnetic run in fifty ended in another state."}, "notes": ["A learned potential took the relaxation's first steps, and DFT finished it. No distortion of lower symmetry was looked for, except any that an order of spins or orbitals brings, so the crystal may be unstable against one.", "The hull is built from a list of measured and predicted phases of these elements, in the same method. Most of those were relaxed by a learned potential and then loosely by DFT, which in a few left the potential's cell as it was.", "In our tests the cohesive energies of 22 transition metals missed by 0.4 eV per atom on average, and a compound carries its elements' errors in proportion.", "A label such as Cl1 counts that element's sites, in the structure's order.", "The formation energy is relative to bcc Nb, O₂ molecules and Cl₂ molecules.", "The gap of a halide in r²SCAN+rVV10 is typically 25 to 35% too narrow, by our tests."], "caution": "Some of these results are doubtful; see the notes after them.", "values": {"formation_energy_eV_per_atom": -1.979, "energy_above_hull_meV_per_atom": 0, "cohesive_energy_eV_per_atom": 4.69, "band_gap_eV": 3.16, "gap_is_direct": false, "least_direct_gap_eV": 3.22, "density_g_per_cm3": 3.14, "volume_Å3_per_atom": 22.79, "magnetic_order": "none", "dimensions_of_bonding": 1, "is_polar": false, "nearest_neighbours_Å": {"Nb–O": 1.78, "Nb–Cl": 2.28}, "neighbours": {"Nb": "2 O at 1.78 and 2.12 Å and 4 Cl (2 at 2.28 and 2 at 2.55 Å) [NbO₂Cl₄ octahedron, uneven bonds, angles 79 to 101°]", "O": "2 Nb at 1.78 and 2.12 Å (169° apart)", "Cl1": "2 Nb at 2.55 Å (100° apart)", "Cl2": "1 Nb at 2.28 Å"}, "shortest_distances_of_other_pairs_Å": {"Nb–Nb": 3.88}, "lowest_mixture_of_other_formulas": [{"formula": "NbCl5", "space_group": "C2/m", "share_of_atoms": 0.686, "formation_energy_eV_per_atom": -1.579, "structure_is_from": "the Materials Project"}, {"formula": "Nb3O7Cl", "space_group": "Pnma", "share_of_atoms": 0.314, "formation_energy_eV_per_atom": -2.787, "structure_is_from": "the Materials Project"}], "energy_above_that_mixture_meV_per_atom": -20}, "measured": ["Measured at an unlisted temperature: a = 10.896 Å and c = 3.948 Å (Ströbele and Meyer, Zeitschrift für anorganische und allgemeine Chemie 628, 488, 2002; COD 1535257). The relaxed volume is 2.8% smaller. In the measured cell, the relaxed fractional coordinates put every atom within 0.05 Å of its measured place.", "Measured on NbOCl3 (P42/mnm): density 3.05 g/cm³.", "Measured on NbOCl3 (P42/mnm): formation enthalpy -879.5 kJ/mol, or -1.823 eV/atom (298 K).", "Measured on NbOCl3 (P42/mnm): formation enthalpy -879.5 kJ/mol (298 K).", "Measured: volume 23.43 Å³/atom (diffraction)."], "structure": {"cell": {"a": 10.84, "c": 3.879}, "sites": [["Nb", "4e", 0.1276, 0.6276, 0.2025], ["O", "4e", 0.1154, 0.6154, 0.746], ["Cl", "4e", 0.3939, 0.8939, 0.7393], ["Cl", "8f", 0.107, 0.8363, 0.2532]], "relaxed_in": "r²SCAN+rVV10", "before_relaxation": {"source": "a measured one from the Crystallography Open Database", "space_group": "P-42_1m", "cell": {"a": 10.896, "c": 3.948}, "sites": [["Nb", "4e", 0.1269, 0.6269, 0.1925], ["O", "4e", 0.1165, 0.6165, 0.749], ["Cl", "4e", 0.3959, 0.8959, 0.735], ["Cl", "8f", 0.1052, 0.8333, 0.2543]]}}, "notes_on_the_results": {"notes": ["Through its 2 O and 4 Cl, Nb shares an edge with 1 Nb, and corners with 2 Nb (Nb–O–Nb 169°).", "The strongest bonds, judged by their lengths, form chains, and the shortest contact between those is Cl–Cl at 3.56 Å.", "Another structure of this formula, one built by analogy with a form of NbOI₃, in space group C2, is level with the crystal, and has nearly the same volume.", "No moments survive from a start with parallel spins.", "The band gap is indirect, from a point near k = (0.5, 0.5, 0.27) to a point near k = (0.25, 0, 0.12). The least direct gap lies at a point near k = (0.4, 0.34, 0.24). Here k is in the reciprocal axes of the conventional cell."]}, "run_times": {"relaxation_and_ground_state": ["r²SCAN+rVV10 single point (20 atoms, 16 k-points, spin-polarised): 22 s on 4 vCPUs (AMD EPYC).", "r²SCAN+rVV10 relaxation (20 atoms, 16 k-points, 11 steps): 46 s on 4 vCPUs (AMD EPYC).", "r²SCAN+rVV10 relaxation (20 atoms, 80 k-points, 2 steps): 13 s on 16 vCPUs (AMD EPYC).", "r²SCAN+rVV10 single point with band energies, 4 runs (20 atoms, 24 k-points): from 9 s (bands at 26 k-points) to 16 s (bands at 35 k-points) on 16 vCPUs (AMD EPYC), summing to 45 s.", "Together these used 20 vCPU-minutes."]}}